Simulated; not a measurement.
{"formula": "TlAl(BO3)2", "space_group": "R-3", "property": "relaxed structure and formation energy", "method": {"name": "r²SCAN", "program": "our DFT code", "known_error": "On oxides and halides in our tests, it missed measured formation enthalpies by 0.07 eV per atom and volumes by 1% on average. Its competing phases and elements may have used any of our builds. Put on one zero, their energies agreed within 0.13 meV per atom in nine of ten, but about one magnetic run in fifty ended in another state."}, "notes": ["A learned potential took the relaxation's first steps, and DFT finished it. No distortion of lower symmetry was looked for, except any that an order of spins or orbitals brings, so the crystal may be unstable against one.", "The values with spin–orbit coupling rest on a further run, with no atom moved. All the others leave it out. In our tests on six compounds, our DFT code and VASP differed by 0.01 eV per atom on average in the coupling's effect on the formation energy.", "The hull is built from a list of measured and predicted phases of these elements, in the same method. Most of those were relaxed by a learned potential and then loosely by DFT, which in a few left the potential's cell as it was.", "Without spin–orbit coupling, which lowers free atoms of Tl, Pb, Bi and Po, the cohesive energy is too high.", "Our list of phases has no other structure of this formula, so none was compared.", "The gap in r²SCAN is typically 20 to 30% too narrow, by our tests."], "structure": {"cell": {"a": 4.713, "c": 14.923}, "sites": [["Tl", "3a", 0, 0, 0], ["Al", "3b", 0, 0, 0.5], ["B", "6c", 0, 0, 0.24], ["O", "18f", 0.0228, 0.3986, 0.9082]], "relaxed_in": "r²SCAN", "before_relaxation": {"source": "a calculated one from the Alexandria database", "space_group": "R-3", "cell": {"a": 4.763, "c": 15.13}, "sites": [["Tl", "3a", 0, 0, 0], ["Al", "3b", 0, 0, 0.5], ["B", "6c", 0, 0, 0.2397], ["O", "18f", 0.0232, 0.4006, 0.9079]]}}, "values": {"formation_energy_eV_per_atom": -2.347, "energy_above_hull_meV_per_atom": 0, "cohesive_energy_eV_per_atom": 5.86, "band_gap_eV": 2.9, "gap_is_direct": false, "least_direct_gap_eV": 3.14, "density_g_per_cm3": 6.06, "volume_Å3_per_atom": 9.57, "magnetic_order": "none", "formation_energy_with_spin_orbit_eV_per_atom": -2.335, "band_gap_with_spin_orbit_eV": 2.9, "least_direct_gap_with_spin_orbit_eV": 3.15, "dimensions_of_bonding": 3, "is_polar": false, "nearest_neighbours_Å": {"B–O": 1.37, "Al–O": 1.91, "Tl–O": 2.28}, "neighbours": {"Tl": "6 O at 2.28 Å [TlO₆ octahedron]", "Al": "6 O at 1.91 Å [AlO₆ octahedron]", "B": "3 O at 1.37 Å", "O": "1 B at 1.37 Å, 1 Al at 1.91 Å (B–O–Al 126°) and 1 Tl at 2.28 Å"}, "shortest_distances_of_other_pairs_Å": {"Tl–Al": 3.69}, "lowest_mixture_of_other_formulas": [{"formula": "TlAl3(BO3)4", "space_group": "C2/c", "share_of_atoms": 0.667, "formation_energy_eV_per_atom": -2.662, "structure_is_by_analogy": true}, {"formula": "TlBO3", "space_group": "R-3c", "share_of_atoms": 0.333, "formation_energy_eV_per_atom": -1.704, "structure_is_by_analogy": true}], "energy_above_that_mixture_meV_per_atom": -4}, "notes_on_the_results": {"notes": ["Through its 6 O, Tl shares corners with 6 Al and 6 B. Through its 6 O, Al shares corners with 6 Tl and 6 B. Through its 3 O, B shares corners with 3 Tl and 3 Al.", "The formation energy is relative to hcp Tl, fcc Al, α-rhombohedral B and O₂ molecules.", "The relaxed crystal is itself among the listed phases, one from Alexandria.", "No moments survive from a start with parallel spins.", "The band gap is indirect, from the zone-boundary point k = (0.5, 0, 0.5) to Γ. The least direct gap lies at Γ. Here k is in the reciprocal axes of the conventional cell."]}, "run_times": {"relaxation_and_ground_state": ["The learned potential PET-MAD, first guess at the structure, which DFT may not use (10 atoms): 9 s on 4 vCPUs (AMD EPYC).", "Our DFT code, r²SCAN single point, 3 runs (10 atoms): from 5 s (81 k-points) to 9 s (448 k-points) on 4 vCPUs (Intel Xeon), summing to 21 s.", "Our DFT code, r²SCAN relaxation (10 atoms, 100 k-points, 4 steps): 7 s on 4 vCPUs (Intel Xeon).", "Our DFT code, r²SCAN single point with band energies, 2 runs (10 atoms, 100 k-points): 6 s (bands at 41 k-points) and 11 s (bands at 139 k-points) on 4 vCPUs (Intel Xeon).", "Our DFT code, r²SCAN+SOC single point with band energies (10 atoms, 81 k-points, bands at 9 k-points): 7 s on 4 vCPUs (Intel Xeon).", "Together these used 4.1 vCPU-minutes."]}}